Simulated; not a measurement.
{"film": "amorphous In–Zn oxide (In:Zn = 1:2)", "defect": "one added H", "method": "Plane-wave PAW DFT in VASP 6.6.1, with the potentials In_d, Ga_d_GW, Zn, O and H, at 450 eV, in a periodic amorphous cell of about 72 metal atoms, made self-consistent at the one k-point (¼, ¼, ¼). Each run begins with a rough one in PBEsol, which in a charged cell gives a BRMIX warning, as it starts from neutral atoms. Every run is a single point at a structure that r²SCAN relaxed in our DFT code, in a cell that a learned potential had quenched. A defect's structure is a minimum from a search about one site. It needn't be the lowest there, nor its charge the stable one. The cell has one defect for about 100 O, and a uniform background cancels any charge. Its O are matched to the perfect film's by the least movement, which also names any vacant site, and a distance from the defect is from the nearest of that site and its H. r²SCAN and LAK are meta-GGAs, and HSE06 is a screened hybrid. A shift is a core electron's binding energy, as XPS sees it, less its element's mean in the perfect cell. An initial-state shift has no hole, and is that of the depth of r²SCAN's 1s level, for the metals too. A shift with the hole comes from the cost in total energy of taking an electron from one atom's O 1s, In 3d, Ga 2p or Zn 2p shell and out of the cell, while the valence electrons relax, without spin, and the atoms and the other core electrons are held. That cost less the 1s level's depth is set against its mean over eight O, or two atoms of that metal, drawn at random from the perfect cell, and the difference is added to the initial-state shift. A defect's cell is aligned with the perfect one on the levels of the half of the atoms that lie furthest from the defect. The atoms described are any hydroxyl's O, the nearest metal to any H on metal and, where electrons are trapped, the nearby metal or pair of metals whose spheres gain most s electrons in r²SCAN. Beside an H, those must also match the metals that hold the electrons in our DFT code. If that leaves no O or no metal, the most changed one is added, which is that within 4 Å whose 1s level the defect moves most, up or down. In, Ga and Zn count as bonded to O within 2.65, 2.35 and 2.5 Å, and to H within 2.45, 2.2 and 2.25, and H to O within 1.3.", "film's_making": "The film is modelled by 7 cubic, periodic and stoichiometric cells of 156 atoms, with no surface and no hydrogen of their own. A learned potential cooled each from a melt, at 10 K/ps from 1,900 to 700 K, at no pressure. 1 more of this film's cells was dropped for beginning to crystallise. r²SCAN relaxed the cells to zero pressure, though a cube keeps a shear stress of about 1 GPa, and aged them: it put a vacancy (neutral, and +2) or a proton at each O, or a hydride beside each metal atom, relaxed, undid that and relaxed again, and kept any form that was over 0.04 eV lower with no O–O or metal–metal bond. A wider search can still find lower ones. A sputtered or ALD film isn't made so, and its structure may differ.", "known_errors": "An initial-state shift can have the wrong sign beside a defect: in our first 450 or so defects, r²SCAN's hole added 0.4 to 1.0 eV at a hydroxyl, and took 0.3 to 1.0 eV from a metal with trapped electrons, 0.2 ± 0.1 from a hydride's metal and 0.1 ± 0.2 from an O beside a vacancy. Beside a charged defect that was alone, with no free carriers, the shifts would be roughly 0.2 eV higher for each positive charge and lower for each negative one, which can be 100% of them, and that isn't added. The few drawn atoms leave the zero of the shifts with a hole unsure by about 0.04 eV, or 8% of a shift of 0.5 eV. In five defects' cells, a cutoff of 600 eV or four k-points moved r²SCAN's shifts by at most 0.01 eV, or 2% of their mean size. Between gases, such shifts were within about 5% of those of PySCF with all electrons, though each metal had only two or three gases. No larger cell was tried, and no second code has repeated a film.", "lab_check": "Against hydroxyls' measured O 1s shifts in eight crystalline hydroxides and oxyhydroxides, r²SCAN's were 14% (0.16 eV) off on average, mostly too small, which passes our bar of 25%. LAK's and HSE06's were 12% off. In amorphous InGaZnO₄, ZnGa₂O₄ and ZnAl₂O₄, seven separations of O 1s from a metal's line, less the same in that metal's own oxide, were 92% (0.23 eV) off in r²SCAN, which misses that bar, though the sources themselves scatter by 0.1 to 0.3 eV. The shifts of metal–metal bonds in GaSe and InSe had the right sign and were 33% too small, but are too few for a test. No shift at a vacancy or a hydride was checked.", "series": "XPS shifts: added H atoms in amorphous In–Zn oxide (In:Zn = 1:2)", "cell": {"name": "cell 7, site 91", "atoms_with_no_defect": "In24 Zn48 O84", "side_Å": 12.44, "film's_density_g/cm³": 6.17}, "charge": "−1", "hydrogen_is": "a hydroxyl", "atoms_within_4_Å_of_the_defect_or_described_below,_by_their_numbers_in_this_cell,_xyz_in_Å": "H 156: 0.00 0.00 0.00; O 145: 0.85 -0.46 0.19; O 136: -1.41 0.91 -0.03; Zn 65: 0.09 0.62 2.14; Zn 37: 1.86 -0.18 -1.43; Zn 61: -0.48 2.19 -1.19; O 121: -0.81 -1.11 2.25; In 23: 0.22 -2.58 0.70; In 5: -2.44 -0.75 -0.94; O 84: -0.97 -2.28 -1.16; O 131: 0.81 1.27 -2.36; O 94: 1.48 2.17 1.38; Zn 50: -2.44 1.74 1.35; O 91: 1.64 -1.79 -2.58; O 81: 2.23 -2.45 1.40; O 144: -1.02 2.41 2.59; In 9: -0.46 -1.94 -3.20; O 151: 1.55 0.28 3.46; Zn 32: 2.76 -0.94 2.47; O 90: 0.42 3.81 -0.42; Zn 59: -2.63 0.65 -3.17", "about_this_form": ["A wider search in r²SCAN has since found a lower form at this site and charge.", "Its H is bonded as at charge +1, and metals nearby trap the two further electrons. Except in Ga-rich films with no In, such forms nearly always lie over their site's form at +1 in HSE06, even with the Fermi level at the conduction edge.", "The film doesn't go back once this defect is undone, so its changes include a lasting rearrangement."], "atoms": [{"line": "O 1s of atom 145", "is": "a hydroxyl's O", "neighbours_(and_how_many_O_each_metal_has)": "Zn at 1.93 Å (4 O), In at 2.27 Å (7 O), Zn at 2.36 Å (5 O); H at 0.986 Å", "from_the_defect_Å": 0.99, "in_the_perfect_film": "Zn at 1.90 Å (4 O), Zn at 2.10 Å (4 O), In at 2.17 Å (6 O), In at 2.18 Å (5 O)", "moved_from_there_Å": 3.17, "initial-state_shift_in_r²SCAN_eV": 0.0, "of_which_the_change_from_the_perfect_film_eV": 0.06, "shift_with_the_hole_eV": {"r²SCAN": 0.7, "LAK": 0.81, "HSE06": 0.68}}, {"line": "In 3d of atom 5", "is": "a metal with a share of the trapped electrons", "neighbours": "O at 2.10, 2.14 and 2.15 Å; nearest metal Zn at 2.64 Å", "from_the_defect_Å": 2.72, "in_the_perfect_film": "O at 2.09, 2.12, 2.14, 2.18 and 2.22 Å; nearest metal Zn at 3.15 Å", "moved_from_there_Å": 1.05, "s_electrons_gained_in_r²SCAN": 0.15, "initial-state_shift_in_r²SCAN_eV": 0.53, "of_which_the_change_from_the_perfect_film_eV": 0.25, "shift_with_the_hole_eV": {"r²SCAN": 0.05, "LAK": -0.02, "HSE06": -0.02}}, {"line": "Zn 2p of atom 59", "is": "a metal with a share of the trapped electrons", "neighbours": "O at 1.94, 1.97 and 2.12 Å; nearest metal In at 2.64 Å", "from_the_defect_Å": 4.17, "in_the_perfect_film": "O at 1.90, 1.92, 1.96 and 2.08 Å; nearest metal Zn at 2.92 Å", "moved_from_there_Å": 0.34, "s_electrons_gained_in_r²SCAN": 0.06, "initial-state_shift_in_r²SCAN_eV": 1.01, "of_which_the_change_from_the_perfect_film_eV": 1.06, "shift_with_the_hole_eV": {"r²SCAN": 0.3, "LAK": 0.25, "HSE06": 0.25}}], "other_atoms_within_4_Å": {"columns": "the atom (and its neighbours), its distance from the defect in Å, its initial-state shift in r²SCAN, and the change in that from the perfect film, in eV", "rows": ["O 136 (InZn2, was InZn3) 1.68 0.03 -0.05", "Zn 65 (5 O, was 4 O) 2.23 -0.11 -0.15", "Zn 37 (4 O) 2.35 -0.12 0.12", "Zn 61 (4 O) 2.54 -0.08 0.10", "O 121 (InZn3, was In2Zn2) 2.64 -0.64 -0.45", "In 23 (7 O, was 6 O) 2.68 0.06 0.31", "O 84 (In3Zn) 2.74 0.23 0.27", "O 131 (Zn4, was InZn2) 2.80 0.12 0.62", "O 94 (In3Zn) 2.97 0.21 0.28", "Zn 50 (4 O) 3.28 -0.06 -0.10", "O 91 (In3Zn) 3.54 0.03 0.07", "O 81 (InZn3) 3.60 -0.44 -0.43", "O 144 (InZn3) 3.68 0.16 0.09", "In 9 (5 O, was 6 O) 3.77 0.34 0.45", "O 151 (In2Zn2) 3.80 -0.09 -0.03", "Zn 32 (4 O) 3.82 -0.03 -0.06", "O 90 (In2Zn2) 3.86 -0.29 0.33"]}, "initial-state_shifts_in_r²SCAN_of_the_cell's_83_O_other_than_a_hydroxyl's": {"mean_change_from_the_perfect_film_of_the_10_within_4_Å_eV": 0.07, "greatest_eV": {"here": 0.63, "at_the_same_sites_in_the_perfect_film": 0.58}, "number_over_+0.8_eV": {"here": 0, "at_the_same_sites_in_the_perfect_film": 0}}, "rough_addition_to_the_shifts_beside_the_defect_if_it_were_alone,_with_no_background_or_free_carriers,_as_a_point_charge_in_the_film's_calculated_static_permittivity_eV": -0.2, "mean_seconds_for_one_hole_on_16_vCPUs,_with_the_last_two_starting_from_r²SCAN's_orbitals": {"the start in PBEsol": 202, "r²SCAN": 339, "LAK": 372, "HSE06": 1928}, "run_times": ["r²SCAN ground state, with core levels and field gradients, in VASP, 2 runs (156 to 157 atoms): 516 to 590 s each on 16 vCPUs (AMD EPYC, Intel Xeon).", "single points with a core hole in r²SCAN, then LAK, then HSE06, in VASP, 3 runs (157 atoms): 2,010 to 3,474 s each on 16 vCPUs (AMD EPYC).", "LAK ground state, with core levels and field gradients, in VASP (157 atoms): 831 s on 16 vCPUs (AMD EPYC).", "HSE06 ground state, with core levels and field gradients, in VASP (157 atoms): 2,058 s on 16 vCPUs (AMD EPYC)."]}